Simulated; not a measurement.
{"formula": "Pd9Cu3B5", "space_group": "P-62m", "property": "relaxed structure and formation energy", "method": {"name": "r²SCAN", "program": "dft", "known_error": "On alloys and other crystals with few anions or none in our tests, it missed measured formation enthalpies by 0.05 eV per atom and volumes by 1.5% on average. Its competing phases and elements may have used any of our builds. Put on one zero, their energies agreed within 0.13 meV per atom in nine of ten, but about one magnetic run in fifty ended in another state."}, "notes": ["A learned potential took the relaxation's first steps, and DFT finished it. No distortion of lower symmetry was looked for, except any that an order of spins or orbitals brings, so the crystal may be unstable against one.", "The hull is built from a list of measured and predicted phases of these elements, in the same method. Most of those were relaxed by a learned potential and then loosely by DFT, which in a few left the potential's cell as it was.", "In our tests the cohesive energies of 22 transition metals missed by 0.4 eV per atom on average, and a compound carries its elements' errors in proportion.", "The states at the Fermi level are averaged over about 0.1 eV.", "A label such as Pd1 counts that element's sites, in the structure's order.", "The formation energy is relative to fcc Pd (ferromagnetic in r²SCAN, unlike the real metal; the moments lower that metal by about 10 meV per Pd atom), fcc Cu and α-rhombohedral B.", "Our list of phases has no other structure of this formula, so none was compared."], "structure": {"cell": {"a": 8.972, "c": 2.923}, "sites": [["Pd", "3f", 0.1767, 0, 0], ["Pd", "6k", 0.1949, 0.7338, 0.5], ["Cu", "3f", 0.4568, 0, 0], ["B", "2c", "1/3", "2/3", 0], ["B", "3g", 0.8137, 0, 0.5]], "relaxed_in": "r²SCAN", "before_relaxation": {"source": "a guess, made by putting other elements into another crystal's structure, and relaxing or resizing it with learned potentials", "space_group": "P-62m", "cell": {"a": 8.946, "c": 2.921}, "sites": [["Pd", "3f", 0.1772, 0, 0], ["Pd", "6k", 0.2011, 0.7411, 0.5], ["Cu", "3f", 0.4645, 0, 0], ["B", "2c", "1/3", "2/3", 0], ["B", "3g", 0.8103, 0, 0.5]]}}, "values": {"formation_energy_eV_per_atom": -0.126, "energy_above_hull_meV_per_atom": 98, "cohesive_energy_eV_per_atom": 4.8, "band_gap_eV": 0.0, "states_at_fermi_level_per_eV_per_atom": 0.24, "unenhanced_sommerfeld_coefficient_mJ_per_K2_per_mol_of_atoms": 0.56, "density_g_per_cm3": 9.8, "volume_Å3_per_atom": 11.99, "magnetic_order": "none", "dimensions_of_bonding": 3, "is_polar": false, "nearest_neighbours_Å": {"Pd–B": 2.19, "Pd–Cu": 2.51}, "neighbours": {"Pd1": "4 B at 2.19 Å, 1 Cu at 2.51 Å and 8 Pd (2 at 2.75, 4 at 2.87 and 2 at 2.92 Å)", "Pd2": "3 B (2 at 2.19 and 1 at 2.20 Å), 4 Cu (2 at 2.65 and 2 at 2.78 Å) and 7 Pd at 2.82 to 3.03 Å", "Cu": "9 Pd (1 at 2.51, 4 at 2.65 and 4 at 2.78 Å), 2 B at 2.62 Å and 2 Cu at 2.92 Å", "B1": "6 Pd at 2.19 Å and 3 Cu at 2.62 Å", "B2": "6 Pd (4 at 2.19 and 2 at 2.20 Å) [BPd₆ trigonal prism]"}, "lowest_mixture_of_other_formulas": [{"formula": "Pd2B", "space_group": "Pnnm", "share_of_atoms": 0.529, "formation_energy_eV_per_atom": -0.277, "structure_is_from": "the Materials Project"}, {"formula": "Pd3Cu3B", "space_group": "Fd-3m", "share_of_atoms": 0.412, "formation_energy_eV_per_atom": -0.189}, {"formula": "B", "share_of_atoms": 0.059}], "energy_above_that_mixture_meV_per_atom": 98}, "notes_on_the_results": {"notes": ["The relaxed crystal is itself among the listed phases, one built by analogy with a form of Pt₉Cu₃B₅.", "No lower state came from starting with parallel spins.", "Its electrons could fill whole bands, but these overlap the next by at least 1.95 eV."]}, "run_times": {"relaxation_and_ground_state": ["The learned potential PET-MAD, first guess at the structure, which DFT may not use (17 atoms): 18 s on 4 vCPUs (Intel Xeon).", "r²SCAN single point, 5 runs (17 atoms): from 36 s (192 k-points, spin-polarised, light settings) to 68 s (612 k-points) on 4 vCPUs (Intel Xeon), summing to 4.0 min.", "r²SCAN relaxation, 2 runs (17 atoms, 6 steps): 40 s (612 k-points) and 41 s (325 k-points) on 16 vCPUs (Intel Xeon).", "r²SCAN single point with band energies (17 atoms, 325 k-points, bands at 128 k-points): 26 s on 16 vCPUs (Intel Xeon).", "Together these used 46 vCPU-minutes."]}}